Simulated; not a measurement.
{"formula": "ZrTi2Ga4", "space_group": "I4/mmm", "property": "electric field gradients and quadrupole couplings", "method": {"name": "r²SCAN", "program": "dft", "known_error": "In our tests on 74 crystals, 83 quadrupole couplings of various elements lay typically 10% from the measured ones, and within 25% four times in five, though small ones can be far off."}, "notes": ["The gradients are for atoms at rest. Vzz is the tensor's principal value of largest size. A coupling is the size of eQVzz/h, for the isotope's tabulated quadrupole moment Q (Stone, IAEA, INDC(NDS)-0833, 2021)."], "caution": "Some of these results are doubtful; see the notes after them.", "values": {"sites": {"Zr": {"Vzz_1e21_V_per_m2": 8.79, "asymmetry": 0.0, "isotope": "91Zr", "quadrupole_coupling_size_MHz": 37.4, "highest_NQR_line_MHz": 11.2}, "Ti": {"Vzz_1e21_V_per_m2": -3.81, "asymmetry": 0.0, "isotope": "49Ti", "quadrupole_coupling_size_MHz": 22.7, "highest_NQR_line_MHz": 4.87}, "Ga": {"Vzz_1e21_V_per_m2": -6.09, "asymmetry": 0.61, "Vzz_axis": "at right angles to c", "isotope": "69Ga", "quadrupole_coupling_size_MHz": 25.2, "highest_NQR_line_MHz": 13.3}}}, "structure": {"cell": {"a": 6.52, "c": 5.448}, "sites": [["Zr", "2a", 0, 0, 0], ["Ti", "4d", 0, 0.5, 0.25], ["Ga", "8h", 0.3048, 0.3048, 0]], "relaxed_in": "r²SCAN", "starting_structure": "a calculated one from the Materials Project"}, "ground_state": {"method": "r²SCAN", "program": "dft", "energy_above_hull_meV_per_atom": 0, "magnetic_order": "none"}, "notes_on_the_results": {"notes": ["By Löwdin's projections, Ga's p orbital along the axis of Vzz holds 0.88 electrons, and the two across it 0.78 each on average. These counts move charge from anions to cations, so they compare only between sites with like neighbours, and to about 0.03 electron. So small an imbalance says little about the gradient.", "At Zr and Ti, a coarser mesh of k-points may change the gradient by up to a quarter, or by 0.04 × 10²¹ V/m² where it is small."]}, "run_times": {"this_property": ["r²SCAN single point with electric field gradients (7 atoms, 15×15×15 k-mesh): 17 s on 16 vCPUs (AMD EPYC).", "r²SCAN single point with electric field gradients (7 atoms, 12×12×12 k-mesh): 34 s on 4 vCPUs (AMD EPYC).", "r²SCAN single point (7 atoms, 9×9×9 k-mesh): 7 s on 4 vCPUs (AMD EPYC).", "Together these used 7.3 vCPU-minutes."]}}